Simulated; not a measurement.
{"formula": "LiMg2RuH7", "space_group": "P6_3/mmc", "property": "point defect", "of": {"defect": "Li on Mg's site"}, "method": {"name": "r²SCAN supercell at one k-point, searched from several starting structures in PBEsol, corrected for its size, and set against HSE06's band edges", "program": "VASP 6.6.1, with our DFT code for the band edges and the permittivity, and pydefect 0.10.1 for the correction"}, "notes": ["Charges from +3 to −1 were calculated, in a supercell of 88 atoms whose images lie 9.4 Å apart. There, at one mean-value k-point, away from Γ, VASP relaxed 16 defect structures with PBEsol, and then, with r²SCAN, the best at each charge that the defect held. A relaxation stops, often at its first step in the second functional, once it is predicted to gain under 4 meV more in the first or 8 meV in the second, and that gain is counted. One that runs out of steps may have up to 50 meV left. The size correction (after Kumagai and Oba) uses a static permittivity of 6 to 22 by axis.", "The remaining notes are on the crystal's structure and ground state.", "The gap in r²SCAN is typically 20 to 30% too narrow, by our tests."], "caution": "Some of these results are doubtful; see the notes after them.", "structure": {"cell": {"a": 4.676, "c": 10.605}, "sites": [["Li", "2b", 0, 0, 0.25], ["Mg", "4f", "1/3", "2/3", 0.0755], ["Ru", "2a", 0, 0, 0], ["H", "2c", "1/3", "2/3", 0.25], ["H", "12k", 0.1658, 0.3316, 0.5951]], "relaxed_in": "r²SCAN", "starting_structure": "a measured one, of the deuterated compound, from the Crystallography Open Database"}, "values": {"host_band_gap_eV": 4.54, "stable_charges": [3, 1, -1], "transition_levels": [{"charges": "+3/+1", "above_valence_band_eV": null, "below_conduction_band_eV": null}, {"charges": "+1/-1", "above_valence_band_eV": 2.43, "below_conduction_band_eV": 2.12}], "formation_energy_with_fermi_level_at_valence_band_top_eV": {"+3": null, "+2": null, "+1": -1.27, "-1": 3.59}, "formation_energy_with_fermi_level_in_mid_gap_eV": 1.0, "growth_for_these_energies": {"chemical_potentials_from_elements_at_0_K_eV": {"Li": -0.5, "Mg": -0.12}, "in_equilibrium_with": ["solid LiH from the Materials Project", "solid Li₄RuH₆ from the Materials Project", "solid Mg₂RuH₄ from the Materials Project"]}, "opposite_growth": {"chemical_potentials_from_elements_at_0_K_eV": {"Li": -0.5, "Mg": 0.0}, "in_equilibrium_with": ["elemental Mg", "solid LiH from the Materials Project", "solid Mg₂RuH₄ from the Materials Project"], "adds_to_formation_energy_eV": 0.12}}, "ground_state": {"method": "r²SCAN", "program": "our DFT code", "energy_above_hull_meV_per_atom": 0, "magnetic_order": "none"}, "notes_on_the_results": {"notes": ["Aligned by the mean electrostatic potential, HSE06's valence-band top lies 0.70 eV below r²SCAN's, and its conduction-band bottom 0.34 eV above r²SCAN's, whose gap is 3.51 eV with the supercell's settings. Unless it is said below, a deep level stays put while those edges move, so its depth changes by that edge's shift.", "The level (+1/−1) takes more than one electron at once (negative U), and there the charge 0 lies 1.11 eV higher with its electron self-trapped (and its self-interaction taken out).", "At a charge of −1, it has 4 H at 1.86 to 2.26 Å, where Mg had 4 H at 1.85 to 2.26 Å. At a charge of +1, it has 8 H at 1.99 to 2.32 Å, where Mg had 5 H at 1.85 to 2.35 Å, and lies 0.4 Å off the site, and one H atom has moved 2.1 Å off its site. At a charge of +3, it has 6 H at 1.98 to 2.20 Å, where Mg had 2 H at 1.85 to 2.35 Å (of which 1 H is now 3.69 Å away), and lies 0.5 Å off the site, and one H atom has moved 2.1 Å away from the defect's site.", "By these energies the crystal can't form from H₂ at 1000 K and 1 bar (−0.71 eV for H), so the growth that needs the least of that gas is taken, whether or not it is the best.", "Where this defect's charge is +3, +2 or +1, an atom has left its site, or a carrier lies some way off, so the defect has no clear centre. The size correction's point charge is then put at whichever of several places, among the defect's parts, makes the correction largest. One point charge describes so extended a defect only roughly, so those energies and their levels are less sure.", "These further numbers aren't settled. The distortion that traps the electron costs 2.06 eV, so that its light would peak at 1.48 eV.", "With the Fermi level at the valence-band top, the formation energy is 2.27 eV at a charge of 0. By these runs that charge is never stable.", "With the Fermi level near enough to the valence-band top, or less than 0.96 eV below the conduction-band bottom, its energy is below zero, so it would form until it had pushed the Fermi level back.", "This Li has no valence electron left to give once the defect's charge is −1, so at +1 and +3 the further holes are on the host's atoms. Only the nearest neighbours are listed, so longer bonds may be left out. In such a compound of Ru, HSE06's gap may be too wide as well as too narrow, and the levels' depths err with it. The edges' error also passes into the formation energies of charged states, and of those with a shallow or localised carrier.", "At one or more charges, the potentials at the distant atoms, on which the correction for the supercell's size is aligned, disagree among themselves. So that correction is unusually uncertain there, and the values that it's likeliest to spoil aren't given."], "on_the_method": {"known_error": "This sort of defect wasn't checked systematically, but donors' levels deeper than 0.1 eV were 0.4 eV from measured ones on average, and anion vacancies' 0.6 eV; formation energies were 0.5 eV off for Schottky and Frenkel pairs, nearly all in halides, and a like calculation of neutral oxygen vacancies was 0.8 eV off."}}, "run_times": {"this_property": ["Our DFT code, r²SCAN single point (22 atoms, 75 k-points): 7 s on 4 vCPUs (Intel Xeon).", "Our DFT code, HSE06 single point with band energies (22 atoms, 32 k-points, bands at 1 k-point): 15 s on 16 vCPUs (Intel Xeon).", "Our DFT code, r²SCAN single point with band energies (22 atoms, 108 k-points, bands at 4 k-points): 9 s on 4 vCPUs (Intel Xeon).", "Our DFT code, r²SCAN DFPT Γ-point phonons, permittivity and Born charges with their ground state (22 atoms, 75 k-points, further k-points of its own for the field's response): 27 s on 16 vCPUs (AMD EPYC).", "pydefect, finite-size charge corrections, 21 runs: 2 to 5 s each on 4 vCPUs, summing to 67 s.", "Its runs, timed or not, include those on the perfect crystal, and any on an element, but not those behind its hull of competing phases."]}}